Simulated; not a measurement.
{"formula": "Cs2CdSnSe4", "space_group": "I-42m", "property": "spin–orbit splittings at the band edges", "method": {"name": "r²SCAN with spin–orbit coupling", "program": "dft", "known_error": "In our tests on 11 semiconductors with no atom heavier than tellurium, r²SCAN's split-off energies were typically 5% under the measured ones (in Carrier and Wei, arXiv:cond-mat/0403409), while its gaps are usually too narrow, and its spin splittings have had only one test against measurement (Sakano et al., arXiv:1205.3005)."}, "notes": ["The bands, and so the gap, were made self-consistent with spin–orbit coupling, with no atom moved.", "The remaining notes are on the crystal's structure and ground state.", "The gap in r²SCAN+rVV10 is typically 20 to 30% too narrow, by our tests.", "With spin–orbit coupling a gap in r²SCAN+rVV10 is usually too narrow, so it needn't be nearer the real one than the gap without."], "values": {"r²SCAN_gap_without_the_coupling_eV": 2.2, "r²SCAN_gap_with_the_coupling_eV": 2.07, "valence_top_at": "Γ", "conduction_bottom_at": "Γ", "valence_spin_splitting_meV": 0, "valence_spin_splitting_coefficient_α_eV_Å": "under 0.05", "conduction_spin_splitting_meV": 0, "conduction_spin_splitting_coefficient_α_eV_Å": "under 0.05"}, "structure": {"cell": {"a": 8.569, "c": 7.143}, "sites": [["Cs", "4c", 0, 0.5, 0], ["Cd", "2a", 0, 0, 0], ["Sn", "2b", 0, 0, 0.5], ["Se", "8i", 0.1596, 0.1596, 0.2657]], "relaxed_in": "r²SCAN+rVV10", "starting_structure": "a calculated one, made by putting other elements into a structure from the Materials Project or the Crystallography Open Database and relaxing it with the learned potential PET-OMat"}, "ground_state": {"method": "r²SCAN+rVV10", "program": "dft", "energy_above_hull_meV_per_atom": 0, "magnetic_order": "none"}, "notes_on_the_results": {"notes": ["Without the coupling, neither edge is a threefold level that lies clear of the other bands, so no split-off energy is given.", "Spins at the valence edge: the band's two branches lie within 1 meV of each other. Near Γ they have no splitting that is linear in k, or one with a coefficient under 0.05 eV Å. The fit gives about 0.013, which is too small to be resolved here.", "Spins at the conduction edge: the band's two branches lie within 1 meV of each other. Near Γ they have no splitting that is linear in k, or one with a coefficient under 0.05 eV Å. The fit gives about 0.026, which is too small to be resolved here."]}, "run_times": {"this_property": ["r²SCAN single point, 2 runs (8 atoms): 6 s (32 k-points) and 21 s (144 k-points) on 4 vCPUs.", "r²SCAN single point with band energies, 2 runs (8 atoms, 32 k-points): 6 s (bands at 3 k-points) and 19 s (bands at 36 k-points) on 4 vCPUs.", "r²SCAN+SOC single point with band energies (8 atoms, 32 k-points, with a search for the band edges over many further k-points): 48 s on 16 vCPUs (Intel Xeon).", "Together these used 16 vCPU-minutes."]}}